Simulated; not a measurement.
{"formula": "CuMoO3F2", "space_group": "P2_1/m", "property": "electric field gradients and quadrupole couplings", "method": {"name": "r²SCAN+U (U = 3 eV on Cu and 2.7 eV on Mo)", "program": "dft", "known_error": "In our tests on 74 crystals, none a known magnet or with a U, 83 quadrupole couplings lay typically 10% from the measured ones, but small ones can be far off, and in four salts with nearly degenerate d orbitals Fe's Mössbauer splittings were mostly 1.6 to 3 times too large."}, "notes": ["The gradients are for atoms at rest. Vzz is the tensor's principal value of largest size. A coupling is the size of eQVzz/h, for the isotope's tabulated quadrupole moment Q (Stone, IAEA, INDC(NDS)-0833, 2021). A site's number counts its element's sites in the structure's order.", "The gradients are those of the magnetic state, whose order, uneven filling of the orbitals or slight distortion can give a site a gradient or an asymmetry that the structure's symmetry forbids. Where it makes a site's atoms differ, the largest is given. An NQR line leaves out the hyperfine field of that order, which would split it.", "The remaining notes are on the crystal's structure and ground state.", "In our tests on ten oxides and oxychlorides of divalent Cu, the gap in r²SCAN with a U missed measured ones by 0.4 eV on average, and was from 1.0 too narrow to 0.4 too wide.", "r²SCAN+U can choose the wrong magnetic order, or give one to a crystal that really has none."], "caution": "Some of these results are doubtful; see the notes after them.", "structure": {"cell": {"a": 3.651, "b": 9.64, "c": 5.239, "beta": 105.89}, "sites": [["Cu", "2a", 0, 0, 0], ["Mo", "2e", 0.2177, 0.25, 0.5303], ["O", "2e", 0.7489, 0.25, 0.6228], ["O", "4f", 0.1275, 0.1108, 0.313], ["F", "4f", 0.3447, 0.1085, 0.8594]], "relaxed_in": "r²SCAN+U (U = 3 eV on Cu and 2.7 eV on Mo)", "starting_structure": "a calculated one from the Open Quantum Materials Database"}, "values": {"sites": {"Cu": {"Vzz_1e21_V_per_m2": -17.9, "asymmetry": 0.14, "Vzz_axis": "at 90° to its shortest bond (to O)", "isotope": "63Cu", "quadrupole_coupling_size_MHz": 95.3, "highest_NQR_line_MHz": 47.8}, "Mo": {"Vzz_1e21_V_per_m2": -6.88, "asymmetry": 0.74, "isotope": "95Mo", "quadrupole_coupling_size_MHz": 3.66, "highest_NQR_line_MHz": 1.01}, "O1": {"Vzz_1e21_V_per_m2": 6.51, "asymmetry": 0.12, "isotope": "17O", "quadrupole_coupling_size_MHz": 4.03, "highest_NQR_line_MHz": 1.2}, "O2": {"Vzz_1e21_V_per_m2": -3.03, "asymmetry": 0.96, "isotope": "17O", "quadrupole_coupling_size_MHz": 1.88, "highest_NQR_line_MHz": 0.5}, "F": {"Vzz_1e21_V_per_m2": 9.65, "asymmetry": 0.68}}}, "ground_state": {"method": "r²SCAN+U", "program": "dft", "energy_above_hull_meV_per_atom": 0, "magnetic_order": "antiferromagnetic"}, "notes_on_the_results": {"notes": ["Among the atoms of Cu, Vzz lies along 2 different directions.", "By Löwdin's projections, Cu's d orbitals hold 9.16 electrons, and dxy + dx²−y² − (dxz + dyz)/2 − dz² is −0.74, with z along the axis of Vzz. These counts move charge from anions to cations, so they compare only between sites with like neighbours, and to about 0.03 electron. A positive imbalance makes Vzz more positive, but uneven p orbitals, which aren't counted, often outweigh it.", "Where the asymmetry is near 1, Vzz's sign and axis say little.", "The remaining notes are on the crystal's structure and ground state.", "The electrons with a U may settle in several states, and this is the lowest that a search found in this cell."]}, "run_times": {"this_property": ["r²SCAN+U single point with electric field gradients (28 atoms, 108 k-points, spin-polarised): 80 s on 16 vCPUs (AMD EPYC).", "r²SCAN+U single point (28 atoms, 108 k-points, spin-polarised): 71 s on 16 vCPUs (AMD EPYC).", "Together these used 40 vCPU-minutes."]}}